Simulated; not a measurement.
{"formula": "TlPbCo2Cl8", "space_group": "R-3", "property": "band gap", "method": {"name": "HSE06, without phonons or spin–orbit coupling", "program": "dft", "known_error": "In our tests HSE06 left no gap in two magnets that are measured to have one of about 1 eV or more."}, "notes": ["The calculation keeps the crystal's symmetry, so it could miss a gap that needs orbitals or charges to order, or atoms to pair.", "The remaining notes are on the crystal's structure and ground state.", "r²SCAN+U+rVV10 can choose the wrong magnetic order, or give one to a crystal that really has none."], "caution": "The crystal's structure or ground state is in some doubt; see the notes after the results.", "values": {"band_gap_eV": 0.0, "sizes_of_the_largest_moments_within_atomic_spheres_μB": {"Co": 2.63, "Cl": 0.12, "Pb": 0.12}}, "structure": {"cell": {"a": 6.38, "c": 26.786}, "sites": [["Tl", "3a", 0, 0, 0], ["Pb", "3b", 0, 0, 0.5], ["Co", "6c", 0, 0, 0.2538], ["Cl", "6c", 0, 0, 0.3358], ["Cl", "18f", -0.017, 0.3496, 0.4403]], "relaxed_in": "r²SCAN+U+rVV10 (U = 2.3 eV on Co)", "starting_structure": "a calculated one from the Alexandria database"}, "ground_state": {"method": "r²SCAN+U+rVV10", "program": "dft", "energy_above_hull_meV_per_atom": 130, "band_gap_eV": 0.0, "band_gap_with_spin_orbit_eV": 0.0, "magnetic_order": "ferromagnetic", "kind_of_order_is_decided_in_this_method": false}, "notes_on_the_results": {"notes": ["It isn't counted as a half-metal in HSE06: the majority spin has a gap of 5.06 eV, but the Fermi level lies at or beyond its lower edge.", "The remaining notes are on the crystal's structure and ground state.", "The magnetic order is undecided, since the lowest states are too close to rank with confidence.", "The ground state's Fermi level lies about 0.3 eV below a gap of about 2.7 eV, with 1 hole between them for every 12 atoms.", "The crystal comes out as a metal with its U, which suits insulators: a U favours moments, and an order of charges or orbitals that would open a gap can be missed."]}, "run_times": {"this_property": ["HSE06 single point with band energies, 2 runs (12 atoms, 49 k-points, bands at 7 k-points, spin-polarised): 78 to 84 s each on 16 vCPUs (Intel Xeon).", "PBEsol+U single point, 2 runs (12 atoms, 16 k-points, spin-polarised): 6 to 7 s each on 4 vCPUs (AMD EPYC).", "PBEsol+U search for the lowest filling of the orbitals (12 atoms, 16 k-points, spin-polarised, light settings): 33 s on 4 vCPUs (AMD EPYC).", "Together these used 46 vCPU-minutes."]}}